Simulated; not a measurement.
{"formula": "Cs2TiO(P2O7)", "space_group": "Pnma", "property": "refractive index and optical absorption", "method": {"name": "r²SCAN by independent particles, moved to HSE06's gap, without excitons, local fields, phonons or spin–orbit coupling", "program": "dft", "known_error": "In our tests on 54 crystals with direct gaps over 1.2 eV, it missed the refractive index measured below the gap by 3% on average, while Abbe numbers were about a quarter too high, and absorption near the edge was often only half the measured."}, "notes": ["The onsets share the error of HSE06's gap. In our tests on 35 oxides of early transition metals to which it gave over 4 eV, HSE06's gap was always wider than the measured one, mostly an edge of absorption, by 1.0 eV on average.", "The remaining notes are on the crystal's structure and ground state.", "In a wide-gap oxide of Ti, V, Nb, Ta, Mo or W, the gap in r²SCAN is typically 0 to 15% below the measured edge of absorption, by our tests."], "structure": {"cell": {"a": 13.484, "b": 7.284, "c": 9.622}, "sites": [["Cs", "4c", 0.0907, 0.25, 0.126], ["Cs", "4c", 0.3963, 0.25, 0.9074], ["Ti", "4c", 0.2899, 0.25, 0.4786], ["P", "8d", 0.1555, 0.0472, 0.7247], ["O", "4c", 0.1548, 0.25, 0.7947], ["O", "4c", 0.4033, 0.25, 0.5423], ["O", "8d", 0.0525, 0.517, 0.6997], ["O", "8d", 0.2161, 0.5624, 0.8308], ["O", "8d", 0.2173, 0.0649, 0.5913]], "relaxed_in": "r²SCAN", "starting_structure": "a calculated one from the Materials Project"}, "values": {"refractive_index_at_long_wavelengths": 1.61, "electronic_permittivity": 2.59, "refractive_index_at_589_nm": 1.63, "refractive_index_at_589_nm_by_polarisation": {"along a": 1.67, "along b": 1.59, "along c": 1.62}, "birefringence_at_long_wavelengths": 0.073, "birefringence_at_589_nm": 0.077, "abbe_number": 55, "onset_of_direct_absorption_at_1_per_μm_eV": 5.7, "onset_above_band_gap_eV": 0.06, "onset_of_direct_absorption_at_10_per_μm_eV": 6.59, "direct_absorption_at_589_nm_per_μm": 0, "efficiency_of_an_ideal_solar_cell_0.5_μm_thick_by_direct_absorption_percent": 0.0}, "ground_state": {"method": "r²SCAN", "program": "dft", "energy_above_hull_meV_per_atom": 8, "magnetic_order": "none"}, "notes_on_the_results": {"notes": ["Every transition is moved up by 1.49 eV, which makes the least direct gap 5.66 eV, as in HSE06. The band gap in HSE06 is 5.64 eV, and without phonons nothing is absorbed between the two.", "The transition across r²SCAN's least direct gap, at Γ, is forbidden or nearly so: its Kane energy 2|p|²/m is under 0.01 eV. The first transition at that point whose mean Kane energy is 1 eV or more lies 1.45 eV higher.", "The polarisations' onsets lie close together: their spread, from where one reaches 1 per μm to where all do, is 0.07 eV.", "Up to 13 eV, the mean ε₂, smoothed by 0.1 eV, has 6 peaks, of which the lowest in energy and the most prominent are 0.31 at 5.8 eV, 1.4 at 7.2 eV, 3.4 at 7.9 eV and 2.4 at 9.3 eV."]}, "run_times": {"this_property": ["HSE06 single point with band energies (52 atoms, 8 k-points, bands at 5 k-points): 38 s on 32 vCPUs (Intel Xeon).", "r²SCAN single point with independent-particle optics (52 atoms, 24 k-points, 381 bands, k·p interpolation between the k-points): 2.0 min on 16 vCPUs (Intel Xeon).", "r²SCAN single point with independent-particle optics (52 atoms, 24 k-points, 1 k-point for the optics, 120 empty bands): 36 s on 16 vCPUs (AMD EPYC).", "Together these used 63 vCPU-minutes."]}}